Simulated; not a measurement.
{"material": "HfO2 with Al on 6.25% of the cation sites and compensating vacancies on 1.56% of the O sites, as a (111) film at -3% biaxial strain", "series": ["Fluorite oxides with 2 Al on cation sites and 1 anion vacancy, in a cell of 32 formula units, as a (111) film at -3% strain: the host changes", "HfO2 with 2 Al on cation sites and 1 anion vacancy, in a cell of 32 formula units, as a (111) film: the strain changes", "HfO2 with 2 X on cation sites and 1 anion vacancy, in a cell of 32 formula units, as a (111) film at -3% strain: the element X changes"], "method": "Plane-wave PAW DFT in our DFT code, with static nuclei, in a neutral periodic cell of 32 formula units, Hf30Al2O63. Structures were searched with the learned potential PET-MAD, which also proposed the steps, and relaxed on r²SCAN+rVV10's forces at the k-point (¼, ¼, ¼). Values in r²SCAN, PBEsol and LDA are each relaxed again in that functional, on its own lattice, and HSE06's are single points on the r²SCAN+rVV10 structures. Energies, gaps and charges are taken on four k-points that include Γ, after a search for lower electronic states, which also tries spin in the main method, and in the others if the gap is narrow. A gap is between the last filled and the first empty level there, a defect's included. The smooth cutoff is centred at 570 eV, or 510 eV in HSE06. The film is a bulk cell with no surfaces, whose plane is held at this strain from the same composition's stress-free polar phase (positive is tensile). It can stretch and shear out of that plane. The polar phase's long axis is a, its polar and spacer layers alternate along b, and its polar axis is c. Space groups are those of the pure oxides. Each phase was tested for a plateau by relaxing its atoms further, towards 0.001 eV/Å, and then its cell if they moved, and any fall of over 0.5 meV per formula unit was kept. The cations are in one fixed quasi-random arrangement. Coordinations are Hoppe's effective ones, with their weighted bond lengths. PET-MAD tried each compensating vacancy or guest anion on each site in turn, separately in each stress-free phase. The search for the tetragonal phase leans against forms in which Hf and Zr lose their eighth bond, and of two searches for a sevenfold phase, one that keeps it whole is preferred to one that half collapses. Each rival phase is clamped to the same plane, in the lowest of the orientations that fit it best. The polar phase has the film's named orientation, and is listed again in its own lowest one, which is the fair match for its rivals. Lattices are in the first one's axes. The orientations that are tried follow the pure phase's shape and symmetry, so with dopants or vacancies an untried one can lie lower. The other methods keep the main one's orientations, which needn't be their lowest, as the functionals differ in how far they favour a denser one. A phase that wasn't found may last in an orientation that fits less well. Two cells' levels are lined up by the mean electrostatic potential at their O atoms. There is no vibrational, surface or interface energy.", "known_errors": ["The checks against measurements give mean differences, for r²SCAN+rVV10 unless another method is named. Our marks were set beforehand. A value's is in brackets, and changes between compositions or stresses have to be within 50% of their size, with 80% going the right way.", "The polar phase's lattice constants, against measured ones of HfO2 with Ce, Y or Zr and of ZrO2: 0.6% off on 16 values (mark 1%). This met our marks.", "The HSE06 gap, against a film of Hf0.5Zr0.5O2: 6% too high on 1 value (mark 10%). This met our marks.", "The tetragonal phase's energy over the monoclinic's at 0 K, against the heats of that change in hot HfO2 and ZrO2: 28% too high on 2 values (mark 30%); the change is 98% off. This missed our marks.", "Whether the dopants with which one lab found a high remanent polarisation (Y, La, Sr, Ba, Nd, Sm and Er) favour polar over monoclinic HfO2, at 6.25%, more than those with a low one (Al, Ga, In, Mg, Co and Ni): 42 of 42 pairs go the right way. This met our marks. The order within either group wasn't tested.", "Which way HfO2's phases move with more Y, Sr, Ba, Mg or Ce, against experiment: 5 of 6 go the right way. This met our marks. The wrong one is Mg's.", "Other dopants weren't checked, nor the effects of vacancies or strain.", "VASP's r²SCAN+rVV10 differs by 6% on 23 energies (of 36 meV per formula unit on average).", "In undoped crystals, on 33 energies (of 47 meV per formula unit on average), the differences from the RPA are 6% for r²SCAN+rVV10, 33% for r²SCAN, 13% for PBEsol, 35% for LDA and 50% for HSE06.", "A doped cell's stress-free phases are searched twice, the second time harder. So a lower form may remain.", "Another quasi-random arrangement of the dopants changed 84 energies between phases by 24% on average, and 28 meV per formula unit at most."], "doubts": ["Some of these results are doubtful; see the notes after them."], "energy_over_the_antipolar_phase_meV_per_formula_unit": {"tetragonal (P4₂/nmc)": {"r²SCAN+rVV10": -30.5, "r²SCAN": -41.9, "PBEsol": -37.1, "LDA": -33.6, "HSE06": -65.3, "methods_agree_on_the_sign": "yes"}}, "lowest_of_these": {"r²SCAN+rVV10": "tetragonal", "r²SCAN": "tetragonal", "PBEsol": "tetragonal", "LDA": "tetragonal", "HSE06": "tetragonal", "note": "In r²SCAN+rVV10 a cell that isn't counted as its phase lies lower still: the polar start's end, the monoclinic start's end, the Pbcn start's end and the best-oriented polar start's end."}, "phases": {"polar orthorhombic (Pca2₁)": {"search": "PET-MAD relaxed 1 start, of which 0 kept this phase, and r²SCAN+rVV10 refined 1.", "not_found": "In r²SCAN+rVV10 it relaxed to a structure nearer to the tetragonal phase. It ended 0.33 Å rms from the pure tetragonal phase, with 0 atoms over 0.7 Å from its sites, and 20% of the way to the polar phase. That end lies at -50.0 meV per formula unit from the antipolar phase."}, "monoclinic (P2₁/c)": {"search": "PET-MAD relaxed 1 start, of which 0 kept this phase, and r²SCAN+rVV10 refined 1.", "not_found": "In r²SCAN+rVV10 it relaxed to a structure nearer to the tetragonal phase. It ended 0.38 Å rms from the pure tetragonal phase, with 3 atoms over 0.7 Å from its sites, and 46% of the way to the monoclinic phase. That end lies at -59.2 meV per formula unit from the antipolar phase."}, "antipolar orthorhombic (Pbca)": {"search": "PET-MAD relaxed 20 starts, of which 20 kept this phase, and r²SCAN+rVV10 refined 1.", "r²SCAN+rVV10": {"a_b_c_A": [5.139, 4.921, 4.975], "angles_deg": [88.1, 88.1, 88.3], "volume_per_cation_site_A3": 31.41, "by_element": {"Al": {"coordination": 5.5, "bond_A": 1.932, "bader_charge_e": 2.6}, "Hf": {"coordination": 6.7, "bond_A": 2.105, "bader_charge_e": 2.72}, "O": {"coordination": 3.4, "bond_A": 2.092, "bader_charge_e": -1.38}}, "mean_stress_in_the_plane_GPa": -13.0}, "r²SCAN": {"a_b_c_A": [5.153, 4.938, 4.992], "angles_deg": [88.0, 88.2, 88.4]}, "PBEsol": {"a_b_c_A": [5.138, 4.922, 4.975], "angles_deg": [88.1, 88.1, 88.3]}, "LDA": {"a_b_c_A": [5.093, 4.879, 4.93], "angles_deg": [88.1, 88.0, 88.3]}, "gap_eV": {"r²SCAN+rVV10": 4.0, "r²SCAN": 4.06, "PBEsol": 3.54, "LDA": 3.51, "HSE06": 5.11}, "lowest_sites_found": [{"what": "anion vacancy", "bonded_sites": ["Al", "Hf", "Hf", "Hf"], "nearest_dopant_A": 2.1}]}, "tetragonal (P4₂/nmc)": {"search": "PET-MAD relaxed 19 starts, of which 19 kept this phase, and r²SCAN+rVV10 refined 3.", "r²SCAN+rVV10": {"a_b_c_A": [5.081, 5.038, 5.197], "angles_deg": [84.5, 86.4, 87.7], "volume_per_cation_site_A3": 33.02, "by_element": {"Al": {"coordination": 4.0, "bond_A": 1.785, "bader_charge_e": 2.58}, "Hf": {"coordination": 6.5, "bond_A": 2.115, "bader_charge_e": 2.72}, "O": {"coordination": 3.2, "bond_A": 2.092, "bader_charge_e": -1.38}}, "mean_stress_in_the_plane_GPa": -3.6, "rms_shift_from_the_pure_phase_A": 0.3, "share_of_Hf_and_Zr_with_eight_bonds_of_those_that_vacancies_allow": 0.23}, "r²SCAN": {"a_b_c_A": [5.098, 5.057, 5.227], "angles_deg": [84.2, 86.3, 87.7]}, "PBEsol": {"a_b_c_A": [5.084, 5.043, 5.203], "angles_deg": [84.3, 86.2, 87.6]}, "LDA": {"a_b_c_A": [5.037, 4.995, 5.139], "angles_deg": [84.6, 86.4, 87.6]}, "gap_eV": {"r²SCAN+rVV10": 4.68, "r²SCAN": 4.68, "PBEsol": 4.19, "LDA": 4.2, "HSE06": 5.88}, "lowest_sites_found": [{"what": "anion vacancy", "bonded_sites": ["Al", "Hf", "Hf", "Hf"], "nearest_dopant_A": 2.2}]}, "non-polar orthorhombic (Pbcn)": {"search": "PET-MAD relaxed 2 starts, of which 0 kept this phase, and r²SCAN+rVV10 refined 1.", "not_found": "In r²SCAN+rVV10 it relaxed to a structure nearer to the tetragonal phase. It ended 0.33 Å rms from the pure tetragonal phase, with 0 atoms over 0.7 Å from its sites, and 40% of the way to the monoclinic phase. That end lies at -39.7 meV per formula unit from the antipolar phase."}, "best-oriented polar": {"search": "PET-MAD relaxed 6 starts, of which 0 kept this phase, and r²SCAN+rVV10 refined 1.", "not_found": "In r²SCAN+rVV10 it relaxed to a structure nearer to the tetragonal phase. It ended 0.33 Å rms from the pure tetragonal phase, with 0 atoms over 0.7 Å from its sites, and 20% of the way to the polar phase. That end lies at -50.1 meV per formula unit from the antipolar phase."}}, "r²SCAN+rVV10_structure_of_the_polar_start's_end": {"cell_A": [[10.368, 0.437, 0.381], [0.236, 10.134, 0.381], [0.236, 0.437, 10.144]], "fractional_positions": {"Al": "0.9688 0.9682 0.9902; 0.2745 0.5098 0.2837", "Hf": "0.9920 0.9742 0.4815; 0.9925 0.2200 0.2304; 0.9933 0.2081 0.7402; 0.9929 0.4703 0.9863; 0.9983 0.4805 0.4856; 0.0001 0.7281 0.2382; 0.9872 0.7197 0.7385; 0.2601 0.0243 0.2827; 0.2647 0.0210 0.7715; 0.2629 0.2760 0.0412; 0.2554 0.2763 0.5278; 0.2583 0.5152 0.7859; 0.2633 0.7517 0.0449; 0.2403 0.7502 0.5142; 0.4864 0.0009 0.0150; 0.4909 0.9973 0.5151; 0.5022 0.2545 0.2713; 0.4950 0.2502 0.7699; 0.5028 0.5035 0.0186; 0.4974 0.5009 0.5175; 0.4987 0.7542 0.2677; 0.4889 0.7487 0.7623; 0.7527 0.9868 0.2515; 0.7512 0.9841 0.7536; 0.7577 0.2329 0.0002; 0.7573 0.2352 0.5032; 0.7609 0.4869 0.2529; 0.7534 0.4840 0.7506; 0.7579 0.7378 0.0009; 0.7536 0.7342 0.5011", "O": "0.1615 0.1272 0.1380; 0.0946 0.1245 0.3824; 0.1597 0.1265 0.6365; 0.0867 0.0521 0.8708; 0.0944 0.3675 0.1303; 0.1707 0.4063 0.3887; 0.0865 0.3584 0.6265; 0.1579 0.3691 0.8883; 0.1745 0.6240 0.1791; 0.0793 0.6518 0.4144; 0.1519 0.6156 0.6482; 0.0976 0.6243 0.8920; 0.0869 0.8516 0.0782; 0.1515 0.8805 0.3720; 0.0881 0.8599 0.6250; 0.4084 0.1416 0.1491; 0.3502 0.1349 0.4024; 0.4048 0.1300 0.6523; 0.3437 0.1375 0.9002; 0.3488 0.3973 0.1620; 0.4136 0.3747 0.4104; 0.3449 0.3800 0.6568; 0.4068 0.3833 0.9079; 0.4179 0.6468 0.1382; 0.3470 0.6225 0.3879; 0.3981 0.6313 0.6450; 0.3494 0.6333 0.8997; 0.3426 0.8890 0.1492; 0.3976 0.8790 0.3998; 0.3386 0.8780 0.6467; 0.3814 0.8817 0.8990; 0.6657 0.1593 0.1712; 0.5942 0.1500 0.4240; 0.6587 0.1522 0.6701; 0.5887 0.1541 0.9257; 0.5937 0.4124 0.1768; 0.6648 0.4010 0.4194; 0.5878 0.4061 0.6760; 0.6624 0.4007 0.9203; 0.6664 0.6563 0.1673; 0.5913 0.6528 0.4192; 0.6530 0.6494 0.6632; 0.5933 0.6563 0.9156; 0.5854 0.9146 0.1719; 0.6537 0.8970 0.4155; 0.5838 0.9059 0.6737; 0.6514 0.9002 0.9180; 0.9095 0.0969 0.1090; 0.8481 0.1107 0.3688; 0.9021 0.0997 0.6176; 0.8429 0.1047 0.8716; 0.8481 0.3573 0.1217; 0.9105 0.3571 0.3670; 0.8428 0.3521 0.6280; 0.9072 0.3464 0.8703; 0.9124 0.6040 0.1222; 0.8484 0.6108 0.3718; 0.8957 0.5998 0.6244; 0.8476 0.6040 0.8751; 0.8430 0.8622 0.1211; 0.8980 0.8604 0.3649; 0.8404 0.8549 0.6246; 0.9053 0.8545 0.8725"}}, "notes_on_the_results": {"doubts": ["The cell that is listed as tetragonal is so only on average. It has distorted with the cell's own period, and only 23% of the Hf and Zr that could have eight bonds keep them. An undistorted tetragonal phase would lie higher."]}, "run_times": ["one phase's search with PET-MAD, and its r²SCAN+rVV10 relaxations in our DFT code, 10 runs (95 atoms): 638 to 3,244 s each on 4 vCPUs (AMD EPYC).", "tighter r²SCAN+rVV10 relaxations of the phases in our DFT code, 3 runs (95 atoms): 119 to 353 s each on 8 vCPUs (Intel Xeon).", "one phase's r²SCAN+rVV10 relaxations in our DFT code as a clamped film, with starts and steps from PET-MAD, 5 runs (95 atoms): 270 to 394 s each on 4 vCPUs (AMD EPYC).", "one phase's r²SCAN+rVV10 relaxations in our DFT code as a clamped film, with starts and steps from PET-MAD (95 atoms): 366 s on 8 vCPUs (AMD EPYC).", "r²SCAN+rVV10 single points in our DFT code, with a search for lower electronic states and Bader charges (95 atoms): 445 s on 16 vCPUs (AMD EPYC).", "the phases, bands and saddle relaxed again in r²SCAN, in our DFT code, with steps from PET-MAD (95 atoms): 211 s on 8 vCPUs (AMD EPYC).", "tighter r²SCAN relaxations of the phases in our DFT code (95 atoms): 265 s on 8 vCPUs (Intel Xeon).", "r²SCAN single points in our DFT code, with a search for lower electronic states (95 atoms): 376 s on 8 vCPUs (Intel Xeon).", "the phases, bands and saddle relaxed again in PBEsol, in our DFT code, with steps from PET-MAD (95 atoms): 273 s on 8 vCPUs (Intel Xeon).", "tighter PBEsol relaxations of the phases in our DFT code (95 atoms): 140 s on 8 vCPUs (Intel Xeon).", "PBEsol single points in our DFT code, with a search for lower electronic states (95 atoms): 43 s on 8 vCPUs (AMD EPYC).", "the phases, bands and saddle relaxed again in LDA, in our DFT code, with steps from PET-MAD (95 atoms): 197 s on 8 vCPUs (AMD EPYC).", "tighter LDA relaxations of the phases in our DFT code (95 atoms): 202 s on 8 vCPUs (Intel Xeon).", "LDA single points in our DFT code, with a search for lower electronic states (95 atoms): 45 s on 8 vCPUs (AMD EPYC).", "HSE06 single points in our DFT code, with a search for lower electronic states (95 atoms): 1,647 s on 16 vCPUs (Intel Xeon)."]}